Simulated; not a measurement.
{"formula": "CaYbHg2Sn2", "space_group": "P3m1", "property": "band gap", "method": {"name": "HSE06, without phonons or spin–orbit coupling", "program": "dft", "known_error": "In our tests HSE06 closed several narrow gaps, of up to 0.3 eV, and an optical one of 0.75 eV. A zero can also be false where the real crystal has a lower symmetry."}, "notes": ["The remaining notes are on the crystal's structure and ground state.", "r²SCAN binds trivalent Yb too weakly, by about 0.6 eV for each Yb atom beyond its usual error, and divalent YbCl₂ by 0.4, in our tests against measurement. It also puts Yb's filled 4f levels too high, which narrows the gap of a compound of divalent Yb or closes it."], "values": {"band_gap_eV": 0.0, "band_gap_with_spin_orbit_eV": null}, "structure": {"cell": {"a": 4.825, "c": 7.756}, "sites": [["Ca", "1a", 0, 0, 0], ["Yb", "1a", 0, 0, 0.5], ["Hg", "1b", "1/3", "2/3", 0.3166], ["Hg", "1c", "2/3", "1/3", 0.8145], ["Sn", "1b", "1/3", "2/3", 0.7127], ["Sn", "1c", "2/3", "1/3", 0.2165]], "relaxed_in": "r²SCAN", "starting_structure": "a calculated one from the Open Quantum Materials Database"}, "ground_state": {"method": "r²SCAN", "program": "dft", "energy_above_hull_meV_per_atom": 2, "band_gap_eV": 0.0, "band_gap_with_spin_orbit_eV": 0.0, "magnetic_order": "none"}, "notes_on_the_results": {"notes": ["HSE06 with spin–orbit coupling wasn't run, since so plain a metal would have no gap with it either.", "The remaining notes are on the crystal's structure and ground state.", "Spin–orbit coupling takes the ground state's density of states at the Fermi level from 0.19 to 0.23 per eV per atom."]}, "run_times": {"this_property": ["HSE06 single point with band energies (6 atoms, 144 k-points, bands at 3 k-points): 78 s on 16 vCPUs (Intel Xeon)."]}}